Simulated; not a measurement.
{"formula": "Au9In4", "space_group": "P-43m", "property": "Bader charges", "method": {"name": "r²SCAN, with Bader's analysis of the density", "program": "our DFT code", "known_error": "In our tests on over 100 crystals, our DFT code's and VASP's mean charges of an element differed by 0.01 e in the median, and by about 0.3 e at most, in perchlorates, where our DFT code's match a calculation with all the electrons."}, "notes": ["Sites are numbered by element in the order of the structure's list, and are given only where an element's atoms differ by 0.05 e or more.", "A Bader charge is not an oxidation state: in a salt it's usually smaller, and in an alloy it also counts how the atoms share the space.", "Our own script averages the atoms' charges, and gives any maximum of the density on a bond between two like atoms of a non-metal or metalloid to those atoms.", "Electrons between the atoms, as in an electride, count as an atom's unless the density has a maximum there.", "The values leave out spin–orbit coupling."], "values": {"mean_charges_e": {"Au": -0.39, "In": 0.87}, "charges_of_unlike_sites_e": {"Au1": -0.35, "Au2": -0.45, "Au3": -0.32, "Au4": -0.2, "Au5": -0.43, "Au6": -0.47}, "mean_basin_volumes_Å3": {"Au": 20.1, "In": 16.3}}, "structure": {"cell": {"a": 9.945}, "sites": [["Au", "4e", 0.1086, 0.1086, 0.1086], ["Au", "4e", 0.3429, 0.3429, 0.3429], ["Au", "4e", 0.8187, 0.8187, 0.8187], ["Au", "6f", 0.3576, 0, 0], ["Au", "6g", 0.1384, 0.5, 0.5], ["Au", "12i", 0.1819, 0.1819, 0.5244], ["In", "4e", 0.6319, 0.6319, 0.6319], ["In", "12i", 0.3086, 0.3086, 0.0365]], "relaxed_in": "r²SCAN", "starting_structure": "a measured one from the Crystallography Open Database"}, "ground_state": {"method": "r²SCAN", "program": "our DFT code", "energy_above_hull_meV_per_atom": 23, "magnetic_order": "none"}, "run_times": {"this_property": ["Our DFT code, r²SCAN single point with Bader charges (52 atoms, 5×5×5 k-mesh): 2.6 min on 16 vCPUs (Intel Xeon)."]}}